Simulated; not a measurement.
{"fragment": "RhCl3", "formula": "RhCl3", "covered_by": "N(CH3)2*, 6 in the cell, or 3.8 a nm²", "face": "MnP-type RhSi(011)", "about": "Part of a network of reactions for the thermal atomic layer deposition of RhSi on itself. The slab was cut from the crystal at rev-vdW-DF2's lattice (a = 5.570, b = 3.107, c = 6.393 Å), and is 7.0 Å thick, with its lowest 50% of atoms held and Si outermost. In rev-vdW-DF2 it had the lowest surface energy of 38 endings of 9 low-index faces that aren't polar, each in its smallest cell, at chemical potentials midway between those of the film's equilibria with its two neighbouring solids. In rev-vdW-DF2's tests of this slab with Cl, CO and an adatom, a finer k-mesh than the energies' moved an energy of adsorption by up to 0.02 eV (1.2%), and more held layers by 0.05 eV (3.8%), where the percentages are of those energies' mean size. The film is taken to be this form of the crystal, though it may grow in another, or be amorphous.", "method": "Plane-wave PAW DFT in our DFT code. rev-vdW-DF2 made the structures and vibrations, from starts that learned potentials proposed, and r²SCAN+rVV10, optB88-vdW and RPBE are single points on those structures. optB88-vdW is close kin to rev-vdW-DF2, so their agreement shows little. RPBE has no dispersion, so it binds large fragments too weakly, to the slab and to each other. A star marks what is adsorbed. Energies are electronic, with no zero-point energy unless they say so. PET-MAD ran with D3 dispersion. The slab is Rh48Si48, with its lowest 48 atoms held, in a cell of 1.58 nm² by 25 Å, with a dipole correction. Its k-mesh is 2×2 shifted for structures and 2×2 shifted for energies, which are extrapolated from a Gaussian smearing of 0.2 eV. Each energy had a search for lower electronic states. rev-vdW-DF2's also tested for a magnet, and the other methods have spin only where it found one. In a bond or a structure the slab's atoms are marked (s) and the layer's (l), and z is from the slab's highest atom under the layer alone. Atoms count as bonded within 1.22 times the sum of their covalent radii plus 0.1 Å, and hollows of different stacking aren't told apart. Wavenumbers are with the slab held still, so by the reduced mass the stretch of a bond to one of its atoms is too low, by up to about half where that atom is much the lighter. The layer is held still too, so the stretch of a heavy atom's bond to one of its light atoms can be several times too low. The layer's copies are spectators, and whatever the equation names is added to them. Every structure has that same count, which stay whole on the slab but are arranged anew, and its energy is taken against the layer alone, as its own search arranged it, which needn't be the lowest way. What is added can squeeze the spectators into the rest of a small cell, which can cost more than on a wide face at this coverage. Only a metal atom that is added, bare or in a complex, may bond to spectators, and not if one of its ligands is their like. Any other bond to one counts as another species, and so as another step. Whether such a layer would form, or last at a process's temperature, isn't tested here.", "the_layer_alone_in_rev-vdW-DF2": {"copies_by_their_bonds": {"N to 1 Si": 6}}, "known_errors": ["Against 9 binding energies of H, O and small molecules on Ru, Rh and Ir, derived from measurements, the mean absolute error was 0.33 eV (29% of the mean size) in rev-vdW-DF2, 0.49 (43%) in r²SCAN+rVV10, 0.33 (29%) in optB88-vdW and 0.29 (25%) in RPBE. In rev-vdW-DF2, all of them were too strong. RPBE's error is mostly that of NH₃ and two alkanes, which it binds too weakly or not at all. In rev-vdW-DF2, 7 differences between them of over 0.2 eV (0.61 on average) were 25% off, and 100% had the right sign. So rev-vdW-DF2 missed our pass mark (0.2 eV and 25%, with differences under 50% off and 85% right in sign). Trends between faces are barely tested. No measured case had a halogen, a precursor or a large ligand, or was on Mo or a compound.", "In all 26 whole reactions that were checked against tabulated enthalpies (of metal halides, carbonyls and RuO₄), all four methods put the way from the gaseous precursor to the film too far uphill, by a mean 1.6 to 1.9 eV a molecule (47% to 57% of the mean size). Their spread doesn't show this error, and how it's shared among the steps is unknown.", "That check is of clean faces. Among spectators only two values were checked, water's binding among O on Ru and CO's barrier to burning among O on Rh (with 0.44 of a layer, against the measured 0.5), and the mean absolute error was 0.18 eV (20% of the mean size) in rev-vdW-DF2, 0.33 (37%) in r²SCAN+rVV10, 0.18 (21%) in optB88-vdW and 0.27 (30%) in RPBE. These are too few for a pass.", "A lower arrangement may exist. A fragment that is no step's reactant has seldom had such a start.", "Of 161 random states and tops on covered faces, a search twice as long from another seed found one lower by over 0.1 eV for 29 (18%), by 1.12 eV at most, and only a higher one for 25. It found one for 1 of the 2 that had none.", "In 14 random cases with no spin in the narrower cells, VASP's r²SCAN+rVV10 gave the saddles' heights over their two ends within 0.008 eV of this program's on average (1.0% of their mean size), and 0.04 eV at worst."], "search": "The learned potential PET-MAD relaxed 56 starts, and then 32 changes to the lowest. The starts brought the free molecule down onto the layer or into a hole in it, or took its poses from the clean face, so a lower form may lie behind a barrier. Some were set aside, as it broke up (8 starts); a spectator broke up (1 start). Another learned potential relaxed the lowest again. DFT relaxed 6 of the proposed structures. The given state is from one that was taken from the path of a step.", "reaction": "RhCl3(g) → RhCl3*", "its_energy_eV": {"covered": {"rev-vdW-DF2": -4.4, "r²SCAN+rVV10": -4.61, "optB88-vdW": -4.52, "RPBE": -2.33, "range": "2.28 eV, 58% of their mean size (0.21 eV without RPBE)", "signs": "agree"}, "clean": {"rev-vdW-DF2": -4.79, "r²SCAN+rVV10": -4.97, "optB88-vdW": -4.83, "RPBE": -3.38}}, "rise_from_the_clean_face_eV": {"rev-vdW-DF2": 0.39, "r²SCAN+rVV10": 0.36, "optB88-vdW": 0.32, "RPBE": 1.05, "range": "0.73 eV, 138% of their mean size (0.07 eV without RPBE)", "signs": "agree"}, "entrance": "PET-MAD pressed the molecule through the layer onto the slab and lifted it off in several ways, and DFT relaxed only the highest point of the lowest one or two, with the height of its centre held and springs that keep its bonds from stretching far, which can raise it. A point whose layer then moved by over 0.8 Å is passed over, so the easiest way in may be lower. It lay 5.4 Å from the slab, and at -1.04 eV against the free molecule in rev-vdW-DF2. So no clear barrier over the gas was seen, but the potential may hide one further in. The layer moved by up to 0.6 Å in that relaxation, so a point further in may lie higher.", "in_rev-vdW-DF2": {"bonded": "Rh to 2 Rh and 2 Si; Cl to 1 Rh; Cl to 1 Si", "bonded_on_the_clean_face": "Rh to 2 Rh and 2 Si; Cl to 1 Rh (×2); Cl to 1 Si", "bonds_to_the_slab_Å": {"Rh1–Si(s)": [2.3, 2.59], "Rh1–Rh(s)": [2.75, 3.11], "Cl2–Rh(s)": [2.54], "Cl3–Si(s)": [2.31]}, "own_bonds_Å": {"Rh1–Cl2": 2.32, "Rh1–Cl3": 2.44, "Rh1–Cl4": 2.33}, "bader_charge_e": -1.41, "bader_charges_e": {"Rh1": 0.08, "Cl2": -0.41, "Cl3": -0.58, "Cl4": -0.51}, "work_function_eV": {"the_layer_alone": 3.89, "with_it": 4.58}, "wavenumbers_cm-1": "55 63 87 95 112 124 159 171 200 250 302 317", "to_the_nearest_spectators_Å": ["Cl3–H(l) 2.63", "Cl2–H(l) 2.64", "Cl2–H(l) 2.75"], "structure_Å": "Rh1 0.00 0.00 1.41; Cl2 1.65 -1.63 1.45; Cl3 -0.93 2.20 1.92; Cl4 -0.47 -0.59 3.62; Rh(s) 0.79 -0.04 -1.22; Rh(s) -1.82 0.92 -0.94; Si(s) -1.13 -1.26 -0.14; Si(s) 0.18 2.09 -0.10; Rh(s) 2.84 -2.05 -0.75; H(l) 0.98 4.01 2.12; H(l) 1.87 -4.14 2.24; H(l) 3.03 0.56 2.37"}, "doubts": ["Some of these results are doubtful; see the notes after them."], "notes_on_the_results": {"doubts": ["In rev-vdW-DF2 1 of 6 starts of RhCl3* didn't stay as they were. The lowest of those became RhCl2* + Cl*, 0.76 eV above the given state, which may be short-lived.", "On PET-MAD 8 of 56 starts of RhCl3* broke up, so it may split where it reaches the slab, as most of those starts put it in a ready hole in the layer. Its state is only the lowest that stayed whole.", "In rev-vdW-DF2 1 of 5 starts of RhCl3* on the clean face didn't stay as they were. The lowest of those became RhCl2* + Cl*, 0.15 eV below the given state, which may be short-lived.", "On PET-MAD 79 of 112 starts of RhCl3* on the clean face broke up, so it may split as it lands. Its state is only the lowest that stayed whole."]}, "run_times": ["a search for a fragment's layers with the learned potential PET-MAD (186 atoms): 5,794 s on 16 vCPUs (AMD EPYC).", "anneals by molecular dynamics, and relaxations with a learned potential, and not DFT (150 atoms): 97 s on one shared H100.", "relaxations with a learned potential, and not DFT, 2 runs (150 to 154 atoms): 2 to 4 s each on one shared H100.", "rev-vdW-DF2 relaxation of a slab in our DFT code, 11 runs (150 to 154 atoms): 200 to 834 s each on 16 vCPUs (AMD EPYC, Intel Xeon).", "rev-vdW-DF2 single point on a slab in our DFT code, with a search for lower electronic states, 4 runs (150 to 154 atoms): 92 to 483 s each on 16 vCPUs (AMD EPYC, Intel Xeon).", "a search for a fragment's poses with the learned potential PET-MAD (100 atoms): 780 s on 16 vCPUs (AMD EPYC).", "a search for a fragment's poses among spectators with the learned potential PET-MAD, 2 runs (154 atoms): 1,566 to 1,888 s each on 16 vCPUs (AMD EPYC).", "r²SCAN+rVV10 single point on a slab in our DFT code, with a search for lower electronic states, 3 runs (150 to 154 atoms): 163 to 665 s each on 16 vCPUs (AMD EPYC).", "optB88-vdW single point on a slab in our DFT code, with a search for lower electronic states, 3 runs (150 to 154 atoms): 40 to 568 s each on 16 vCPUs (AMD EPYC).", "RPBE single point on a slab in our DFT code, with a search for lower electronic states, 3 runs (150 to 154 atoms): 39 to 400 s each on 16 vCPUs (AMD EPYC, Intel Xeon).", "rev-vdW-DF2 force constants of an adsorbate by finite differences in our DFT code (154 atoms): 1,335 s on 16 vCPUs (Intel Xeon).", "rev-vdW-DF2 relaxation with a molecule's height held in our DFT code, with the learned potential PET-MAD choosing the steps, 2 runs (154 atoms): 317 to 383 s each on 16 vCPUs (AMD EPYC, Intel Xeon)."]}